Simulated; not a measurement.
{"formula": "Hf3Mn2Ni", "space_group": "P4/mmm", "property": "plasma frequency and Fermi velocity", "method": {"name": "r²SCAN", "program": "The DFT code and BoltzTraP2 26.3.1", "known_error": "In our tests on 28 metals, its plasma frequencies missed the measured ones by 13% in the median and were mostly too high, most of all in the magnets Fe and FeSn, at 1.7 and 2.6 times the measured."}, "notes": ["BoltzTraP2 interpolated the bands from 216 irreducible k-points. The sums over the Fermi surface are at 300 K, without spin–orbit coupling. The plasma frequency is Drude's, unscreened. All electrons are taken to have one mean free path λ, which isn't calculated. Correlations that make electrons heavier are left out.", "These are the figures of the magnetic order that is given, and can change much with that order."], "caution": "The crystal's structure or ground state is in some doubt; see the notes after the results.", "structure": {"cell": {"a": 3.163, "c": 9.352}, "sites": [["Hf", "1a", 0, 0, 0], ["Hf", "2g", 0, 0, 0.328], ["Mn", "2h", 0.5, 0.5, 0.1734], ["Ni", "1d", 0.5, 0.5, 0.5]], "relaxed_in": "r²SCAN", "starting_structure": "a calculated one from the Alexandria database"}, "values": {"plasma_frequency_eV": 3.64, "rms_fermi_velocity_1e5_m_per_s": 4.04, "resistivity_times_mean_free_path_1e-16_ohm_m2": 18.0, "lowest_plasma_frequency_eV": 3.62, "highest_plasma_frequency_eV": 3.65, "resistivity_times_mean_free_path_along_best_axis_1e-16_ohm_m2": 17.1, "resistivity_times_mean_free_path_along_worst_axis_1e-16_ohm_m2": 20.1, "spin_polarisation_of_current_percent": 1}, "ground_state": {"method": "r²SCAN", "program": "dft", "energy_above_hull_meV_per_atom": 112, "magnetic_order": "ferromagnetic", "kind_of_order_is_decided_in_this_method": false}, "notes_on_the_results": {"notes": ["The plasma frequency is 3.65 eV in the ab plane and 3.62 along c, with a root mean square of 3.64.", "The resistivity times λ is 17.1 × 10⁻¹⁶ Ω m² in the ab plane and 20.1 along c, with a harmonic mean of 18.0.", "The mean plasma frequency is 2.58 eV for the majority spin and 2.57 eV for the minority spin, which add in squares. In these sums the two spins have 0.17 and 0.31 states per eV and atom, with root-mean-square velocities of 4.80 and 3.56 × 10⁵ m/s. With one relaxation time, the current's spin polarisation is 1%, in favour of the majority spin.", "The remaining notes are on the crystal's structure and ground state.", "The magnetic order is undecided, since the lowest states are too close to rank with confidence. DFT often gives a metal weak moments that the real one lacks, so this one's may not be real."]}, "run_times": {"this_property": ["r²SCAN single point with band energies (6 atoms, 968 k-points, bands at 90 k-points, spin-polarised): 41 s on 4 vCPUs (AMD EPYC).", "r²SCAN single point with band energies, 2 runs (6 atoms, 968 k-points, spin-polarised): 15 s (bands at 216 k-points) and 21 s (bands at 320 k-points) on 16 vCPUs (AMD EPYC).", "BoltzTraP2, band interpolation and Boltzmann transport, 2 runs (6 atoms, 16 bands): 7 s (216 irreducible k-points) and 8 s (90 irreducible k-points) on 4 vCPUs (AMD EPYC).", "Together these used 13 vCPU-minutes."]}}